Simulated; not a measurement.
{"formula": "Sr2(CN2)Cl2", "space_group": "C2/m", "property": "refractive index and optical absorption", "method": {"name": "r²SCAN by independent particles, moved to HSE06's gap, without excitons, local fields, phonons or spin–orbit coupling", "program": "dft", "known_error": "In our tests on 54 crystals with direct gaps over 1.2 eV, it missed the refractive index measured below the gap by 3% on average, while Abbe numbers were about a quarter too high, and absorption near the edge was often only half the measured."}, "notes": ["Local fields, which are strong in a molecule or a molecular ion, would lower the index most along its bonds, and can halve the birefringence.", "The onsets rest on HSE06's gap, which is too narrow in such halides, and leave out excitons, which lower a real edge and so take back part of that error. In our tests on five, that gap lay from 1.5 eV under the measured edge of absorption to 0.3 above it.", "Coordinates of k are in the reciprocal axes of the conventional cell.", "The remaining notes are on the crystal's structure and ground state.", "The gap in r²SCAN is typically 20 to 30% too narrow, by our tests."], "structure": {"cell": {"a": 9.655, "b": 4.267, "c": 7.275, "beta": 97.98}, "sites": [["Sr", "4i", 0.3179, 0, 0.2284], ["C", "2a", 0, 0, 0], ["N", "4i", 0.1151, 0, 0.946], ["Cl", "4i", 0.37, 0, 0.6488]], "relaxed_in": "r²SCAN", "starting_structure": "a measured one from the Crystallography Open Database"}, "values": {"refractive_index_at_long_wavelengths": 1.75, "electronic_permittivity": 3.06, "refractive_index_at_589_nm": 1.78, "refractive_index_at_589_nm_by_polarisation": {"along b": 1.68, "at 26° from c": 1.69, "at 18° from a": 1.95}, "birefringence_at_long_wavelengths": 0.243, "birefringence_at_589_nm": 0.266, "abbe_number": 40, "onset_of_direct_absorption_at_1_per_μm_eV": 6.01, "onset_above_band_gap_eV": 0.54, "onset_of_direct_absorption_at_10_per_μm_eV": 6.06, "direct_absorption_at_589_nm_per_μm": 0, "efficiency_of_an_ideal_solar_cell_0.5_μm_thick_by_direct_absorption_percent": 0.0}, "ground_state": {"method": "r²SCAN", "program": "dft", "energy_above_hull_meV_per_atom": 0, "magnetic_order": "none"}, "notes_on_the_results": {"notes": ["Every transition is moved up by 0.81 eV, which makes the least direct gap 5.92 eV, as in HSE06. The band gap in HSE06 is 5.46 eV, and without phonons nothing is absorbed between the two.", "The transition across r²SCAN's least direct gap, at the zone-boundary point k = (1, 0, 0), is forbidden or nearly so: its Kane energy 2|p|²/m is under 0.01 eV. The first transition at that point whose mean Kane energy is 1 eV or more lies 0.75 eV higher.", "Some polarisation reaches 1 per μm at 5.99 eV, and at 6.08 eV all of them do, a spread of 0.08 eV. The first polarisation lies at 19° from a and the last at 29° from c, 88° apart.", "Up to 13 eV, the mean ε₂, smoothed, has peaks of 2.8 at 6.8 eV, 4.1 at 8.7 eV, 4.1 at 9.5 eV and 3.1 at 11.8 eV."]}, "run_times": {"this_property": ["HSE06 single point with band energies (7 atoms, 36 k-points, bands at 6 k-points): 9 s on 16 vCPUs (AMD EPYC).", "r²SCAN single point with independent-particle optics, 2 runs (7 atoms, 108 k-points): 9 s (1 k-point for the optics, 27 empty bands) and 3.1 min (39 empty bands) on 4 vCPUs (AMD EPYC).", "Together these used 15 vCPU-minutes."]}}